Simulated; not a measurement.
{"formula": "ZrWMn", "space_group": "Imma", "property": "magnetic ordering temperature, exchange couplings and magnons", "method": {"name": "r²SCAN linear response, with a classical Monte Carlo", "program": "The DFT code and UppASD 6.0.2"}, "notes": ["The spins are turned slightly, with all the electrons free to relax, and the energy is mapped on E = −Σ J e·e over pairs of unit vectors, so a positive J favours parallel spins.", "The model leaves out anisotropy, which can hold a collinear order against a small gain.", "The Curie–Weiss temperature is much rougher than an ordering temperature, and can have the wrong sign where couplings compete.", "A coupling's neighbours are the number of such pairs that an atom of its first site has, on average.", "The values leave out spin–orbit coupling.", "The remaining notes are on the crystal's structure and ground state.", "r²SCAN can give a metal moments that are too large, or that the real one lacks, and can choose the wrong order."], "caution": "Some of these results are doubtful; see the notes after them.", "values": {"neel_temperature_K": null, "mean_field_temperature_K": null, "curie_weiss_temperature_K": 78, "model_keeps_the_order": false, "magnon_bandwidth_meV": null, "mean_spins_with_what_they_induce_μB": {"Mn": 1.44}, "chief_couplings": [{"pair": "Mn–Mn", "distance_Å": 2.65, "neighbours": 2, "spins": "parallel", "J_meV": -2.2}, {"pair": "Mn–Mn", "distance_Å": 4.51, "neighbours": 4, "spins": "opposed", "J_meV": 3.0}, {"pair": "Mn–Mn", "distance_Å": 5.19, "neighbours": 2, "spins": "parallel", "J_meV": 10.5}, {"pair": "Mn–Mn", "distance_Å": 5.23, "neighbours": 4, "spins": "opposed", "J_meV": -20.8}, {"pair": "Mn–Mn", "distance_Å": 5.23, "neighbours": 4, "spins": "opposed", "J_meV": 1.5}, {"pair": "Mn–Mn", "distance_Å": 5.29, "neighbours": 2, "spins": "parallel", "J_meV": 17.4}, {"pair": "Mn–Mn", "distance_Å": 5.82, "neighbours": 4, "spins": "parallel", "J_meV": 4.5}, {"pair": "Mn–Mn", "distance_Å": 6.95, "neighbours": 8, "spins": "opposed", "J_meV": 2.6}, {"pair": "Mn–Mn", "distance_Å": 10.46, "neighbours": 4, "spins": "parallel", "J_meV": 3.3}, {"pair": "Mn–Mn", "distance_Å": 10.46, "neighbours": 4, "spins": "parallel", "J_meV": 0.2}]}, "structure": {"cell": {"a": 5.188, "b": 5.291, "c": 7.388}, "sites": [["Zr", "4e", 0, 0.25, 0.6258], ["W", "4c", 0.25, 0.25, 0.25], ["Mn", "4a", 0, 0, 0]], "relaxed_in": "r²SCAN", "starting_structure": "a calculated one, made by putting other elements into a structure from the Materials Project or the Crystallography Open Database and relaxing it with the learned potential PET-OMat"}, "ground_state": {"method": "r²SCAN", "program": "dft", "energy_above_hull_meV_per_atom": 72, "magnetic_order": "antiferromagnetic"}, "notes_on_the_results": {"notes": ["In this calculation it is a metal. The moment on Zr (0.21 μB) counts as induced, and not as a spin. Induced moments are by Hirshfeld's partitioning.", "All of one atom's couplings add up to: Mn +133 meV. In such a sum each counts as positive where it favours this order. The model fades them out between 12 and 24 Å, and each sum is of the faded ones, though the chief couplings are given whole. In the model, parallel spins lie 56 meV per spin above this order, with the structure held.", "Cooled in UppASD, the model ends in another collinear order, 12 meV per spin below this order. That gain is 14.9% of the cooled state's energy. In that state the Mn–Mn pairs at 5.82 Å that are parallel in this order have a mean cosine of −1.00, and the Mn–Mn pairs at 6.95 Å that are opposed in this order have a mean cosine of +1.00.", "In a classical Monte Carlo (UppASD) the cooled state orders at 474 K, against 605 K in mean field. Since that state isn't the collinear order that was calculated, neither of its temperatures is given as a value. Couplings from small turns may not hold so far from the calculated order, so they suggest only that turning some spins would lower it.", "The response is on a k-mesh of 500 points, with a smearing of 0.1 eV.", "A metal's distant couplings converge slowly. In our test on 142 metals of up to 16 atoms, by the force theorem, a k-mesh 1.5 times as fine, with the couplings faded out by 36 Å, changed the mean-field temperature by a median 1%. It changed those stiffnesses and magnon speeds that we would give as values by a median 3%, and one in ten by over 14%, and it reversed the order's stability against small turns in 9 of the metals."]}, "run_times": {"this_property": ["r²SCAN single point (12 atoms, 72 k-points, spin-polarised, light settings): 11 s on 4 vCPUs (AMD EPYC).", "r²SCAN single point with exchange couplings (12 atoms, 500 k-points, spin-polarised): 17 min on 16 vCPUs (Intel Xeon).", "UppASD, classical Heisenberg Monte Carlo temperature scan with the model's ground state (4 spins and 2,272 couplings per cell, supercells of some thousands of spins): 6.5 min on 4 vCPUs (AMD EPYC).", "Together these used 4.9 vCPU-hours."]}}